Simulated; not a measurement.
{"formula": "Mg3ZnO4", "space_group": "Pmmm", "property": "point defect", "of": {"defect": "interstitial O"}, "method": {"name": "HSE06 supercell at one k-point, with the atoms held where r²SCAN left them after a search in PBEsol, and corrected for its size", "program": "VASP 6.6.1, with our DFT code for the band gap and the permittivities, and pydefect 0.10.1 for the correction"}, "notes": ["Charges from +2 to −2 were calculated, in a supercell of 96 atoms whose images lie 10.3 Å apart. There, at one mean-value k-point, away from Γ, VASP relaxed 16 defect structures with PBEsol, and then, with r²SCAN, the best at each charge that the defect held. A relaxation stops, often at its first step in the second functional, once it is predicted to gain under 4 meV more in the first or 8 meV in the second, and that gain is counted. One that runs out of steps may have up to 50 meV left. The size correction (after Kumagai and Oba) uses a static permittivity of 11.9 to 13.0 by axis.", "Only its likeliest places were calculated, so a lower one may have been missed. Only the nearest neighbours are listed, so longer bonds may be left out.", "The remaining notes are on the crystal's structure and ground state.", "The gap in r²SCAN is typically 20 to 30% too narrow, by our tests."], "caution": "Some of these results are doubtful; see the notes after them.", "structure": {"cell": {"a": 2.988, "b": 4.219, "c": 5.968}, "sites": [["Mg", "1a", 0, 0, 0], ["Mg", "2t", 0.5, 0.5, 0.2501], ["Zn", "1c", 0, 0, 0.5], ["O", "1e", 0, 0.5, 0], ["O", "1g", 0, 0.5, 0.5], ["O", "2s", 0.5, 0, 0.2447]], "relaxed_in": "r²SCAN", "starting_structure": "a calculated one from the Alexandria database"}, "values": {"host_band_gap_eV": 4.88, "stable_charges": [0, -2], "transition_levels": [{"charges": "0/-2", "above_valence_band_eV": 3.96, "below_conduction_band_eV": 0.91}]}, "ground_state": {"method": "r²SCAN", "program": "our DFT code", "energy_above_hull_meV_per_atom": 23, "magnetic_order": "none"}, "notes_on_the_results": {"notes": ["VASP then ran HSE06 on five of the defect's structures and on the perfect cell, with the atoms held. Those are the states that were stable in r²SCAN or might become so, and the hybrid hasn't tested any other charge. The valence-band top is the perfect cell's highest level, moved by r²SCAN's step from its k-point to the true top, and the gap of 4.9 eV is HSE06's by our DFT code.", "As the Fermi level rises through the gap, the defect's charge goes from 0 to −2. (0/−2) lies 3.96 eV above the valence-band top and 0.91 eV below the conduction-band bottom. It takes more than one electron at once (negative U), and there the charge −1 lies 0.15 eV higher. No positive state was found to be stable in the gap (though the crossing (+1/0) lies only 0.06 eV inside the valence band).", "Counting from the valence-band top, the study from r²SCAN's energies, in the same gap, has (0/−1) at 3.93 eV; (−1/−2) at 3.94 eV.", "At a charge of −2, it has 2 Zn at 1.84 Å and 2 Mg at 1.86 Å. At a charge of 0, it has 1 O at 1.44 Å, and one O atom has moved 0.7 Å away from it.", "At a charge of +1, HSE06 leaves a force of 1.9 eV/Å, net of any in the perfect cell, on an atom of a localised state that misses being stable by 0.06 eV, so that state might gain up to some tenths of an eV by relaxing.", "HSE06 often makes so wide a gap too narrow, by a few tenths of an eV or, in the widest, by over 2 eV, so levels may lie further from one edge or both than is given, and one just inside the true gap may be missed.", "Another form of this crystal is 1 meV per atom lower, so this one may be unstable to a distortion that this supercell can't hold."], "on_the_method": {"known_error": "This sort of defect wasn't checked systematically, but donors' levels deeper than 0.1 eV were 0.3 eV from measured ones on average, and anion vacancies' 0.5 eV."}}, "run_times": {"this_property": ["Our DFT code, r²SCAN single point (8 atoms, 120 k-points): 6 s on 4 vCPUs (AMD EPYC).", "Our DFT code, HSE06 single point with band energies (8 atoms, 108 k-points, bands at 4 k-points): 30 s on 16 vCPUs (AMD EPYC).", "Our DFT code, r²SCAN single point with band energies (8 atoms, 256 k-points, bands at 4 k-points): 6 s on 4 vCPUs (AMD EPYC).", "Our DFT code, r²SCAN DFPT Γ-point phonons, permittivity and Born charges with their ground state (8 atoms, 120 k-points, further k-points of its own for the field's response): 13 s on 16 vCPUs (AMD EPYC).", "pydefect, finite-size charge corrections, 24 runs: 2 to 3 s each on 4 vCPUs, summing to 54 s.", "Its runs, timed or not, include those on the perfect crystal, and the semilocal search for the defect's structures."]}}